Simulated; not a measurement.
{"formula": "Na2Tl2OsO6", "space_group": "C2/m", "property": "refractive index and optical absorption", "method": {"name": "r²SCAN with spin–orbit coupling, by independent particles, with the shift that would give HSE06's gap without the coupling, and without excitons, local fields or phonons", "program": "dft"}, "notes": ["Each transition is smeared by 0.1 eV, which limits how well an onset is placed.", "The onsets share the error of HSE06's gap. In our tests on 13 compounds of Ru, Rh or Os without moments, to which it gave under 2.3 eV, HSE06's gap was always wider than the measured one, by 0.35 eV on average.", "The remaining notes are on the crystal's structure and ground state.", "The ground state's two gaps alone don't show whether spin–orbit coupling has inverted the bands."], "caution": "Some of these results are doubtful; see the notes after them.", "structure": {"cell": {"a": 5.852, "b": 9.766, "c": 6.213, "beta": 105.82}, "sites": [["Na", "4g", 0, 0.3412, 0], ["Tl", "4h", 0, 0.1732, 0.5], ["Os", "2a", 0, 0, 0], ["O", "4i", 0.1972, 0, 0.801], ["O", "8j", 0.1862, 0.1349, 0.1714]], "relaxed_in": "r²SCAN", "starting_structure": "a calculated one from the Alexandria database"}, "values": {"refractive_index_at_long_wavelengths": 4.07, "electronic_permittivity": 19.4, "refractive_index_at_589_nm": 2.22, "refractive_index_at_589_nm_by_polarisation": {"along c": 0.92, "along b": 2.99, "perpendicular to the bc plane": 2.76}, "birefringence_at_long_wavelengths": 3.784, "birefringence_at_589_nm": 2.062, "abbe_number": null, "onset_of_direct_absorption_at_1_per_μm_eV": 0.37, "onset_above_band_gap_eV": 0.14, "onset_of_direct_absorption_at_10_per_μm_eV": 0.85, "direct_absorption_at_589_nm_per_μm": 29, "efficiency_of_an_ideal_solar_cell_0.5_μm_thick_by_direct_absorption_percent": 2.4}, "ground_state": {"method": "r²SCAN", "program": "dft", "energy_above_hull_meV_per_atom": 35, "magnetic_order": "none"}, "notes_on_the_results": {"notes": ["The shift to HSE06's gap, of 0.20 eV, is probably set by d or f levels. It would then be false for the other transitions, and this spectrum far from the real one.", "Every transition is moved up by 0.20 eV, which without the coupling would make the least direct gap 0.45 eV, as in HSE06. The coupling narrows r²SCAN's least direct gap by 0.08 eV, to 0.17 eV, which the shift makes 0.37 eV. It narrows r²SCAN's band gap by 0.08 eV, and the same change turns the 0.32 eV in HSE06 into 0.23 eV.", "Some polarisation reaches 1 per μm at 0.37 eV, and at 0.77 eV all of them do, a spread of 0.39 eV. The first polarisation lies at 8° from c and the last perpendicular to the bc plane, 83° apart.", "Up to 7 eV, the mean ε₂, smoothed by 0.1 eV, has peaks of 19 at 1.2 eV, 6.9 at 3.2 eV, 4.1 at 4.9 eV and 3.4 at 6.0 eV.", "Light of 589 nm lies above the direct gap, so the index there is the real part of a complex one, which we haven't tested and which can change fast with the wavelength. The mean index rises by 0.0162 from 656 to 486 nm, for an Abbe number of 75.5, which doesn't count, since the crystal absorbs at or near those wavelengths.", "The mean indices, the absorption, its onsets and the efficiency are from n and k averaged over the three principal polarisations, whose permittivities are the eigenvalues of the complex tensor. The electronic permittivity is the mean of those eigenvalues in the static limit, and so needn't be the mean index squared. At 589 nm the three polarisations have indices of 0.92, 2.76 and 2.99, and coefficients 4πk/λ of 57, 4.2 and 25 per μm. The onsets that are given for single polarisations are for linear ones, which needn't be these. Where the polarisations differ much, a real film or powder can be far from their mean, depending on its grains' size and orientation. For the first polarisation, ε₁ is negative, and a flat face would reflect 66% of the light, so the coefficient says how fast light dies away inside the crystal, and not how much of a beam is absorbed. Strong transitions at lower photon energies push at least one polarisation's ε₁ near or below zero there. Local fields and those transitions' lifetimes would move and weaken that resonance, so the values at this wavelength are only rough.", "Sunlight (AM1.5G) offers 69.0 mA/cm² above the band gap of 0.23 eV, of which a film 500 nm thick on a mirror, with no reflection at its front, absorbs 67.1 by direct transitions. With only the radiative loss of a perfect absorber with that gap, a film's efficiency would be 2.4%. That is as uncertain as the absorption near the edge.", "Without the coupling, by the same functional and shift, absorption would reach 1 per μm at 0.45 eV, which is 0.13 eV above its band gap of 0.32 eV; the spread between polarisations would be 0.70 eV; at 589 nm the absorption would be 30 per μm and the index 2.13; a film's efficiency would be 5.6%.", "The shift exceeds the unshifted direct gap with the coupling, so the strength of the absorption near the edge is uncertain.", "The remaining notes are on the crystal's structure and ground state.", "In r²SCAN, a gap as narrow as this crystal's is often half the real one, or less."], "on_the_method": {"known_error": "In our test on pyrite, in which so large a shift was set by d levels, this method put the edge of absorption over 1 eV too high."}}, "run_times": {"this_property": ["r²SCAN single point (11 atoms, 63 k-points): 9 s on 4 vCPUs (Intel Xeon).", "HSE06 single point with band energies, 2 runs (11 atoms, 100 k-points): 14 s (bands at 5 k-points) and 43 s (bands at 7 k-points) on 16 vCPUs.", "HSE06 single point (11 atoms, 100 k-points): 12 s on 16 vCPUs (AMD EPYC).", "r²SCAN+SOC single point with band energies (11 atoms, 100 k-points, with a search for the band edges over many further k-points): 14 s on 16 vCPUs (Intel Xeon).", "r²SCAN+SOC ground state and band symmetries (11 atoms, 144 k-points): 46 s on 16 vCPUs (Intel Xeon).", "r²SCAN+SOC single point with independent-particle optics (11 atoms, 384 k-points, 3,072-point k-mesh for the optics, 178 bands): 7.5 min on 16 vCPUs (AMD EPYC).", "r²SCAN single point with independent-particle optics (11 atoms, 384 k-points, 3,072-point k-mesh for the optics, 89 bands): 93 s on 16 vCPUs (Intel Xeon).", "r²SCAN single point with independent-particle optics (11 atoms, 192 k-points, 89 bands, k·p interpolation between the k-points): 73 s on 4 vCPUs (Intel Xeon).", "Together these used 3.1 vCPU-hours."]}}